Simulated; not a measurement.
{"series": "A molecule breaks one of a surface atom's bonds (the etchant: H₂O; the proton's relay: a group of the surface; the surface: amorphous Si₂N₂O with 1.7 NH₂, 3.4 OH and 3.4 NH per nm²; the site: 2; the atom's end groups: (OH); the atom's bonds to the solid: 3; the kind of bond: one to the solid)", "what_changes": "the bond", "about": "These values are gathered from the members' own records, and the series may have further members that aren't given here. A pair of members is compared in the methods that have both. The methods disagree on it if two put it in opposite orders, each by more than any stated margin, and it's otherwise too close to tell if one is within that margin. Signs are counted likewise. A percentage is null where the mean size is within the margin. Agreement between methods doesn't show that they're right.", "quantities": [{"quantity": "the barrier from the lowest earlier minimum on the surface to the saddle, in eV"}, {"quantity": "the largest rise on the whole way from the reactants to the products, any desorption included, in eV"}, {"quantity": "the saddle's energy from the gas, in eV"}, {"quantity": "the adsorption energy, in eV", "methods_and_checks": ["Plane-wave PAW DFT on slabs in VASP 6.6.1, with no zero-point terms. A learned potential proposed the structures, r²SCAN+rVV10 converged them, and any other method is a single point on those. Where 17 saddles from the same search were set against experiments, mostly for small molecules on silicon and metals, r²SCAN+rVV10's energy from the gas was off by 0.38 eV on average (70% of their mean size), and too low in 16. Against seven measured activation energies of eliminations from silanes, halodisilanes and germanes in the gas, r²SCAN+rVV10 with zero-point terms was off by 0.18 eV on average (8%), and missed our mark on the changes between like reactions (0.28 eV off, or about 100% of their mean size). On those molecules ωB97M-V (7%) and CCSD(T) (5%) met our marks. The highest step of one atom's removal didn't predict the measured activation energies of eight whole etches of Si and SiO₂, and missed our mark. Three of those, all by halogens or their atoms, had a stage for which no path to a stable product was found, and the other five were off by 0.8 eV on average (about 80%). These checks, and any counts of repeated searches, are from calculations in our DFT code, another code. The quickest 26 of 28 steps that were searched afresh in both codes had the same sort of outcome, though in one a search found only a part of the path. Their r²SCAN+rVV10 barriers and other energies differed by a mean 0.018 eV (under 2%), and by at most 0.05 eV but for two reaction energies (0.13 and 0.28 eV), whose searches probably found different products. The other 2 weren't compared. RPBE has no dispersion term, so can put a state that dispersion binds, as it does a large adsorbed molecule, far too high. The methods' agreement is therefore also counted without it."], "agreement": {"margin": 0.03, "all methods but RPBE": {"on_each_pair's_order": {"agree": 0, "disagree": 0, "too_close_to_tell": 1}}, "all methods": {"on_each_pair's_order": {"agree": 0, "disagree": 1}}, "HSE06-D3(BJ) against r²SCAN+rVV10": {"on_each_pair's_order": {"agree": 0, "disagree": 0, "too_close_to_tell": 1}, "mean_difference": 0.045, "mean_absolute_difference_as_percent_of_the_mean_size": 4.6}, "rev-vdW-DF2 against r²SCAN+rVV10": {"on_each_pair's_order": {"agree": 0, "disagree": 0, "too_close_to_tell": 1}, "mean_difference": 0.045, "mean_absolute_difference_as_percent_of_the_mean_size": 4.6}, "RPBE against r²SCAN+rVV10": {"on_each_pair's_order": {"agree": 0, "disagree": 1}, "mean_difference": 0.49, "mean_absolute_difference_as_percent_of_the_mean_size": 49.7}}}, {"quantity": "the reaction energy, in eV", "methods_and_checks": ["Plane-wave PAW DFT on slabs in VASP 6.6.1, with no zero-point terms. A learned potential proposed the structures, r²SCAN+rVV10 converged them, and any other method is a single point on those. Where 17 saddles from the same search were set against experiments, mostly for small molecules on silicon and metals, r²SCAN+rVV10's energy from the gas was off by 0.38 eV on average (70% of their mean size), and too low in 16. Against seven measured activation energies of eliminations from silanes, halodisilanes and germanes in the gas, r²SCAN+rVV10 with zero-point terms was off by 0.18 eV on average (8%), and missed our mark on the changes between like reactions (0.28 eV off, or about 100% of their mean size). On those molecules ωB97M-V (7%) and CCSD(T) (5%) met our marks. The highest step of one atom's removal didn't predict the measured activation energies of eight whole etches of Si and SiO₂, and missed our mark. Three of those, all by halogens or their atoms, had a stage for which no path to a stable product was found, and the other five were off by 0.8 eV on average (about 80%). These checks, and any counts of repeated searches, are from calculations in our DFT code, another code. The quickest 26 of 28 steps that were searched afresh in both codes had the same sort of outcome, though in one a search found only a part of the path. Their r²SCAN+rVV10 barriers and other energies differed by a mean 0.018 eV (under 2%), and by at most 0.05 eV but for two reaction energies (0.13 and 0.28 eV), whose searches probably found different products. The other 2 weren't compared. RPBE has no dispersion term, so can put a state that dispersion binds, as it does a large adsorbed molecule, far too high. The methods' agreement is therefore also counted without it."]}]}